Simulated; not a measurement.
{"formula": "Pb2O3", "space_group": "P2_1/c", "property": "relaxed structure and ground state", "method": {"name": "r²SCAN", "program": "VASP 6.6.1", "in_general": "The crystal is relaxed with density functional theory in VASP, a plane-wave PAW code, using r²SCAN, a meta-GGA functional, with spin. DFT starts from a learned potential's guess (PET-MAD or PET-OMat) where that lies near the starting structure, and from the starting structure too where the guess goes far. A few collinear magnetic orders are tried wherever a moment survives, and the relaxation keeps the starting symmetry unless such an order lowers it. All this is at 0 K, for perfectly ordered crystals, without zero-point energy, spin–orbit coupling, a Hubbard U or long-range dispersion forces. VASP gives the energies, forces and stresses, and our own optimiser moves the atoms and the cell, with the stress corrected for the finite cutoff.", "caveats": ["Spin–orbit coupling, which is left out, may narrow this gap. In our tests on 186 insulators with lead, pooled over methods from PBE and r²SCAN to hybrids and G₀W₀, it took 0.3 eV off the gap in the median, and up to 1.4."]}, "structure": {"cell": {"a": 7.603, "b": 5.678, "c": 7.883, "beta": 113}, "sites": [["Pb", "4e", 0.0874, 0.2456, 0.1165], ["Pb", "4e", 0.3876, 0.7422, 0.8508], ["O", "4e", 0.0638, 0.0688, 0.3587], ["O", "4e", 0.1907, 0.5901, 0.5509], ["O", "4e", 0.368, 0.1276, 0.7628]], "relaxed_in": "r²SCAN", "starting_structure": "a calculated one from the Materials Project", "before_relaxation": {"space_group": "P2_1/c", "cell": {"a": 7.601, "b": 5.681, "c": 7.851, "beta": 112.93}, "sites": [["Pb", "4e", 0.0886, 0.2456, 0.1171], ["Pb", "4e", 0.3877, 0.7417, 0.8539], ["O", "4e", 0.0663, 0.0675, 0.3596], ["O", "4e", 0.1906, 0.5912, 0.5504], ["O", "4e", 0.3687, 0.1269, 0.7651]]}}, "values": {"volume_Å3_per_atom": 15.66, "density_g_per_cm3": 9.8, "formation_energy_eV_per_atom": -1.089, "cohesive_energy_eV_per_atom": 3.9, "band_gap_eV": 1.41, "least_direct_gap_eV": 1.53, "magnetic_order": "none"}, "notes_on_the_results": {"notes": ["Relaxed Pb₂O₃: space group P2_1/c, 20 atoms in the primitive cell, 15.66 Å³ per atom, 9.80 g/cm³", "Neighbours: Pb1 has 6 O at 2.12 to 2.23 Å [PbO₆ octahedron, angles 80 to 97°]. Pb2 has 6 O at 2.28 to 3.05 Å [1 more O at 3.35 Å]. O1 has 3 Pb (1 at 2.21 and 2 at 2.23 Å). O2 has 4 Pb (3 at 2.19 to 2.41 and 1 at 2.73 Å). O3 has 4 Pb (3 at 2.12 to 2.44 and 1 at 2.98 Å). The shortest Pb–Pb distance is 3.32 Å.", "Formation energy: −1.089 eV per atom, from fcc Pb (space group Fm-3m) and O₂ molecules.", "Magnetism: no moments survive from a start with parallel spins.", "Band gap (r²SCAN): 1.41 eV, indirect, from a point near k = (0.06, 0.19, −0.06) to the zone-boundary point k = (0.5, 0, 0). The least direct gap is 1.53 eV, at the zone-boundary point k = (0.5, 0, 0). Spin–orbit coupling, which is left out, may narrow this gap. In our tests on 186 insulators with lead, pooled over methods from PBE and r²SCAN to hybrids and G₀W₀, it took 0.3 eV off the gap in the median, and up to 1.4. Here k is in the reciprocal axes of the conventional cell."]}, "run_times": {"this_calculation": ["VASP, r²SCAN single point (20 atoms, 24 k-points, spin-polarised, light settings): 11 min on 4 vCPUs (AMD EPYC).", "VASP, r²SCAN single point (20 atoms, 72 k-points): 3.9 min on 16 vCPUs (AMD EPYC).", "The learned potential PET-OMat, finite-difference Hessian to precondition DFT's relaxation (20 atoms): 15 s on 4 vCPUs (Intel Xeon).", "VASP, r²SCAN relaxation (20 atoms, 24 k-points, 3 steps): 5.6 min on 16 vCPUs (AMD EPYC).", "VASP, r²SCAN single point with band energies (20 atoms, 36 k-points, bands at 126 k-points): 14 min on 16 vCPUs (AMD EPYC).", "Together these used 6.9 vCPU-hours."]}}